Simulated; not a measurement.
{"formula": "Cu3PSe4", "space_group": "P-43m", "property": "orbital make-up of the electronic states", "method": {"name": "r²SCAN, with Löwdin's projections of the states", "program": "our DFT code", "known_error": "In our tests on 61 crystals, our DFT code and VASP agreed within 0.05 eV on a centre and 1 point on a share nine times in ten, but another choice of orbitals often changes a share by 10 to 60% of itself, and typically moves a centre by 0.1 eV, or by 0.3 for an early metal's d and 0.7 for a metal's p."}, "notes": ["Our DFT code projects the states on free atoms' orbitals, made orthogonal by Löwdin's method, and our own script averages over energy, so counts and shares are approximate.", "A shell's centre is the mean energy of the middle 80% of its filled states, over all its element's atoms, and its marks are the means around their 10% and 90% points. Its count includes its share of the bonds, so a formally empty shell has one too.", "Energies are from the Fermi level, and states are counted down to −12 eV, or −17 for P 3p and Se 4p. A shell may have gaps between its marks, so its centre is a mean and needn't be a level. Weight in a distant band can pull a mark far out, and the centre too.", "Densities of states are of both spins, and are converged to about 5%, except beside narrow peaks and in dips. Those at the Fermi level are averaged over about 0.1 eV, so beside a steep edge they take in its tail.", "The rest of the states lies in shells that aren't named, such as most elements' outer s, or in no orbital, as between the atoms. Most metals' empty p shells aren't projected on, so their neighbours' counts and shares take in part of that weight.", "These states are calculated without spin–orbit coupling, which would split Se 4p.", "The remaining notes are on the crystal's structure and ground state.", "r²SCAN puts Cu's and Ag's filled d levels too high, so such a compound's gap is typically 0.6 to 1.1 eV too narrow, and can close."], "values": {"filled_shells": {"Cu 3d": {"electrons_per_atom": 9.7, "centre_eV": -2.35, "lower_mark_eV": -4.0, "upper_mark_eV": -1.1}, "P 3p": {"electrons_per_atom": 2.9, "centre_eV": null, "lower_mark_eV": null, "upper_mark_eV": -2.4}, "Se 4p": {"electrons_per_atom": 4.6, "centre_eV": -3.98, "lower_mark_eV": -6.6, "upper_mark_eV": -0.8}}, "states_at_the_fermi_level_per_eV_per_atom": 0.25, "mean_states_per_eV_per_atom_in_ranges_from_the_fermi_level": {"−1.5 to 0 eV": 0.71, "−0.3 to 0 eV": 0.56, "0 to 0.3 eV": 0.11, "0 to 1.5 eV": 0.18}, "shares_at_the_fermi_level_percent": {"Se 4p": 54, "Cu 3d": 36, "P 3p": 2, "the rest": 8}, "states_at_the_fermi_level_per_eV_per_atom_of_its_element": {"Cu 3d": 0.25, "P 3p": 0.041, "Se 4p": 0.27}}, "structure": {"cell": {"a": 5.474}, "sites": [["Cu", "3c", 0, 0.5, 0.5], ["P", "1a", 0, 0, 0], ["Se", "4e", 0.2454, 0.2454, 0.2454]], "relaxed_in": "r²SCAN", "starting_structure": "a calculated one from the Open Quantum Materials Database"}, "ground_state": {"method": "r²SCAN", "program": "our DFT code", "energy_above_hull_meV_per_atom": 35, "magnetic_order": "none"}, "notes_on_the_results": {"notes": ["Part of P 3p lies far down, among the s bands, which pull its lower mark down to −14.2 eV, and can pull its centre too, which comes out at −6.49 eV, so neither is given as a value.", "Within 1.5 eV of the Fermi level the density of states, per eV and atom and averaged over about 0.1 eV, is highest (1.01) at −1.20 eV. It stays above half of that from −2.73 to −0.12 eV, which reaches beyond those 1.5 eV. Within 1.5 eV of the Fermi level it is lowest (0.066) at +1.35 eV.", "The remaining notes are on the crystal's structure and ground state.", "The crystal lies 35 meV per atom above another structure of this formula, a measured one (COD 1531879) in space group Pmn2_1."]}, "run_times": {"this_property": ["Our DFT code, r²SCAN single point with density of states (8 atoms, 7×7×7 k-mesh, 12×12×12 k-mesh for the density of states): 36 s on 4 vCPUs (AMD EPYC)."]}}